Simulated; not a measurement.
{"formula": "GeSiAsP", "space_group": "P3m1", "property": "infrared spectrum", "method": {"name": "r²SCAN+rVV10, from the harmonic vibrations at Γ and the Born charges, with the response to a field in r²SCAN", "program": "dft", "known_error": "In our tests of r²SCAN on 200 measured infrared and Raman lines of 41 crystals, half of the frequencies were within 1.6% and nine in ten within 7%, soft ones worst, but no intensity was compared with a measurement."}, "notes": ["By symmetry, the optical modes are 3A1 + 3E, seen in both Raman and infrared spectra.", "Only a few kinds of bond are examined in naming a mode's motion, so it may also stretch others.", "The lines are at their harmonic, transverse frequencies. Stability away from Γ wasn't calculated. Intensities are areas, averaged over directions and for a mole of the formula as it's written. A relative one has the largest as 100. Brackets give the direction of the field that is absorbed. Only the main shares of the kinetic energy are given."], "caution": "The crystal's structure or ground state is in some doubt; see the notes after the results.", "structure": {"cell": {"a": 3.648, "c": 7.765}, "sites": [["Ge", "1a", 0, 0, 0], ["Si", "1a", 0, 0, 0.3059], ["As", "1b", "1/3", "2/3", 0.8506], ["P", "1c", "2/3", "1/3", 0.4272]], "relaxed_in": "r²SCAN+rVV10", "starting_structure": "a calculated one from the Alexandria database"}, "values": {"infrared_active_lines": 6, "strongest_line_cm-1": 453, "its_intensity_km_per_mol": 442, "total_intensity_km_per_mol": 556, "highest_polar_longitudinal_frequency_cm-1": 473, "lines": [{"frequency_cm-1": 88, "symmetry": "E (⊥ c)", "relative_intensity": 0, "raman_active": true, "kinetic_energy": "P 38%, Si 33%, As 16%"}, {"frequency_cm-1": 190, "symmetry": "A1 (∥ c)", "relative_intensity": 0, "raman_active": true, "kinetic_energy": "P 49%, As 34%, Si 15%"}, {"frequency_cm-1": 280, "symmetry": "E (⊥ c)", "relative_intensity": 20, "raman_active": true, "kinetic_energy": "Ge 52%, As 48%"}, {"frequency_cm-1": 307, "symmetry": "A1 (∥ c)", "relative_intensity": 0, "raman_active": true, "kinetic_energy": "Ge 57%, As 29%"}, {"frequency_cm-1": 453, "symmetry": "E (⊥ c)", "relative_intensity": 100, "raman_active": true, "kinetic_energy": "Si 53%, P 47%", "motion": "stretches Si–P"}, {"frequency_cm-1": 472, "symmetry": "A1 (∥ c)", "relative_intensity": 5, "raman_active": true, "kinetic_energy": "Si 71%, P 22%", "motion": "stretches Ge–Si"}]}, "ground_state": {"method": "r²SCAN+rVV10", "program": "dft", "energy_above_hull_meV_per_atom": 53, "magnetic_order": "none"}, "notes_on_the_results": {"notes": ["The Born charges, as means over directions and each element's atoms, are 0.92 for Ge, 1.41 for Si, −0.88 for As and −1.44 for P. A line's dipole needn't follow from the mean Born charges, since their principal values run from 0.06 to 1.35 for Ge, from 0.67 to 1.78 for Si, from −1.24 to −0.17 for As and from −1.89 to −0.55 for P.", "The remaining notes are on the crystal's structure and ground state.", "In r²SCAN+rVV10, a gap as narrow as this crystal's is often half the real one, or less."]}, "run_times": {"this_property": ["r²SCAN+rVV10 finite-difference Γ-point phonons with their ground state (4 atoms, 243 k-points): 19 s on 16 vCPUs (Intel Xeon).", "r²SCAN DFPT permittivity and Born charges with their ground state (4 atoms, 243 k-points, further k-points of its own for the field's response): 2.1 min on 4 vCPUs (Intel Xeon).", "Together these used 13 vCPU-minutes."]}}